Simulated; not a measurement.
{"formula": "PaOBrCl", "space_group": "R3m", "property": "band gap", "method": {"name": "HSE06, without phonons or spin–orbit coupling", "program": "dft", "known_error": "We have no test on such magnets, and in our tests on four magnetic dioxides of actinides HSE06 missed the measured gap by 0.3 eV on average."}, "notes": ["The least direct gap is taken within one spin.", "HSE06's band edges were sought on its k-mesh, at points where the ground state's bands lie at or near their edges, and where its own levels pointed to a narrower gap. So a place that symmetry doesn't fix is usually taken from those bands, and is only rough.", "HSE06 with spin–orbit coupling isn't set up here for magnets.", "Spin–orbit coupling, which is left out, splits a partly filled f shell, and may change this gap markedly.", "Coordinates of k are in the reciprocal axes of the conventional cell.", "The remaining notes are on the crystal's structure and ground state.", "Few compounds of Pa have been made, so a missing competing phase is likelier than usual.", "A partly filled 5f shell has several states in r²SCAN, and a calculation can end in one that is up to 0.1 eV per atom above the lowest, with another gap and another ranking of the magnetic orders.", "r²SCAN+rVV10 can give a metal moments that are too large, or that the real one lacks, and can choose the wrong order."], "caution": "The crystal's structure or ground state is in some doubt; see the notes after the results.", "values": {"band_gap_eV": 2.09, "gap_type": "between opposite spins", "valence_top_at": "near k = (0.14, 0.14, 1.5)", "conduction_bottom_at": "Γ", "least_direct_gap_eV": 2.22, "least_direct_gap_at": "zone-boundary point k = (0, 0.5, 1)", "band_gap_with_spin_orbit_eV": null, "sizes_of_the_largest_moments_within_atomic_spheres_μB": {"Pa": 0.73}}, "structure": {"cell": {"a": 3.822, "c": 21.414}, "sites": [["Pa", "3a", 0, 0, 0], ["O", "3a", 0, 0, 0.3335], ["Br", "3a", 0, 0, 0.5664], ["Cl", "3a", 0, 0, 0.7586]], "relaxed_in": "r²SCAN+rVV10", "starting_structure": "a calculated one from the Alexandria database"}, "ground_state": {"method": "r²SCAN+rVV10", "program": "dft", "energy_above_hull_meV_per_atom": 14, "band_gap_eV": 0.0, "band_gap_with_spin_orbit_eV": 0.0, "magnetic_order": "ferromagnetic", "kind_of_order_is_decided_in_this_method": false}, "notes_on_the_results": {"notes": ["The valence top is in the majority spin, and the conduction bottom in the other.", "The structure was relaxed as a metal's, since r²SCAN+rVV10 leaves it no gap.", "The remaining notes are on the crystal's structure and ground state.", "The ground state's moments on protactinium are the spins alone, without the orbital moments that spin–orbit coupling brings. The real moments on protactinium, and their order, may be quite different, or they may vanish.", "The magnetic order is undecided, since the lowest states are too close to rank with confidence.", "r²SCAN puts the filled 5f levels of protactinium too high and the empty ones too low, which can close a gap, and then makes its magnetic order unreliable. Such salts are usually insulators, so the real crystal may well have a gap.", "Spin–orbit coupling takes the ground state's density of states at the Fermi level from 0.07 to 0.15 per eV per atom."]}, "run_times": {"this_property": ["HSE06 single point with band energies, 3 runs (4 atoms, 196 k-points, bands at 5 k-points, spin-polarised): 2.2 to 5.8 min each on 16 vCPUs, summing to 11 min.", "PBEsol+U single point, 2 runs (4 atoms, 32 k-points, spin-polarised): 8 to 15 s each on 4 vCPUs (Intel Xeon).", "PBEsol+U search for the lowest filling of the orbitals (4 atoms, 32 k-points, spin-polarised, light settings): 16 s on 4 vCPUs (Intel Xeon).", "Together these used 3.0 vCPU-hours."]}}